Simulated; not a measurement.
{"series": "addition to dangling bonds, as the site changes (reaction: SiHCl(g) → SiHCl*; crystal: 4H-SiC; face: (0001) with bilayer steps; cover of the other sites: H)", "what_changes": "the site", "about": "These values are gathered from the members' own records, and the series may have further members that aren't given here. A pair of members is compared in the methods that have both. The methods disagree on it if two put it in opposite orders, each by more than any stated margin, and it's otherwise too close to tell if one is within that margin. Signs are counted likewise. A percentage is null where the mean size is within the margin. Agreement between methods doesn't show that they're right.", "quantities": [{"quantity": "the largest rise on the whole way from the reactants to the products, any desorption included, in eV", "methods_and_checks": ["Plane-wave PAW DFT on slabs in the DFT code, with no zero-point terms. A learned potential proposed the structures, r²SCAN+rVV10 converged them, and any other method is a single point on those. This sort of step missed our check against measurements. Against the measured activation energy of acetylene's sticking on Si(001), with zero-point terms added and the lowest of our mechanisms, r²SCAN+rVV10 was 0.50 eV too low (311% of its size). On the same structures the error was 0.48 eV (302%) in HSE06-D3(BJ), 0.41 eV (255%) in rev-vdW-DF2, 0.01 eV (6%) in RPBE. An apparent activation energy of sticking is only a rough measure of the saddle's energy from the gas. RPBE has no dispersion term, so can put a state that dispersion binds, as it does a large adsorbed molecule, far too high. The methods' agreement is therefore also counted without it."], "members": [{"member": "at an atom of a step's edge and a top atom bonded to it (bare C and bare Si)", "note": "No saddle was found.", "r²SCAN+rVV10": 0.0}, {"member": "at an atom of a step's edge and the lower terrace's nearest (bare C and bare Si)", "note": "No saddle was found.", "r²SCAN+rVV10": 0.0}, {"member": "at two neighbouring atoms of a step's edge (bare C and bare C)", "note": "Its own record lists a doubt. Its barrier counts from a state that already has one of the new bonds, so its saddle is only the later part's.", "r²SCAN+rVV10": 0.07, "HSE06-D3(BJ)": 0.04, "rev-vdW-DF2": 0.04, "RPBE": 0.03, "ωB97M-V": 0.09}]}, {"quantity": "the reaction energy, in eV", "methods_and_checks": ["Plane-wave PAW DFT on slabs in the DFT code, with no zero-point terms. A learned potential proposed the structures, r²SCAN+rVV10 converged them, and any other method is a single point on those. This sort of step missed our check against measurements. Against the measured activation energy of acetylene's sticking on Si(001), with zero-point terms added and the lowest of our mechanisms, r²SCAN+rVV10 was 0.50 eV too low (311% of its size). On the same structures the error was 0.48 eV (302%) in HSE06-D3(BJ), 0.41 eV (255%) in rev-vdW-DF2, 0.01 eV (6%) in RPBE. An apparent activation energy of sticking is only a rough measure of the saddle's energy from the gas. RPBE has no dispersion term, so can put a state that dispersion binds, as it does a large adsorbed molecule, far too high. The methods' agreement is therefore also counted without it."], "members": [{"member": "at an atom of a step's edge and a top atom bonded to it (bare C and bare Si)", "r²SCAN+rVV10": -3.16, "HSE06-D3(BJ)": -3.3, "rev-vdW-DF2": -2.8, "RPBE": -2.2, "ωB97M-V": -2.9}, {"member": "at an atom of a step's edge and the lower terrace's nearest (bare C and bare Si)", "r²SCAN+rVV10": -4.81, "HSE06-D3(BJ)": -5.21, "rev-vdW-DF2": -4.62, "RPBE": -3.86}, {"member": "at two neighbouring atoms of a step's edge (bare C and bare C)", "note": "Its own record lists a doubt. Its barrier counts from a state that already has one of the new bonds, so its saddle is only the later part's.", "r²SCAN+rVV10": -3.52, "HSE06-D3(BJ)": -3.89, "rev-vdW-DF2": -3.5, "RPBE": -2.82, "ωB97M-V": -3.7}], "agreement": {"margin": 0.03, "all methods but RPBE": {"on_each_member's_sign": {"agree": 3, "disagree": 0}, "on_each_pair's_order": {"agree": 3, "disagree": 0}}, "all methods": {"on_each_member's_sign": {"agree": 3, "disagree": 0}, "on_each_pair's_order": {"agree": 3, "disagree": 0}}, "HSE06-D3(BJ) against r²SCAN+rVV10": {"on_each_member's_sign": {"agree": 3, "disagree": 0}, "on_each_pair's_order": {"agree": 3, "disagree": 0}, "mean_difference": -0.303, "mean_absolute_difference_as_percent_of_the_mean_size": 7.9, "mean_absolute_difference_in_changes_between_members_as_percent_of_their_mean_size": 15.8}, "rev-vdW-DF2 against r²SCAN+rVV10": {"on_each_member's_sign": {"agree": 3, "disagree": 0}, "on_each_pair's_order": {"agree": 3, "disagree": 0}, "mean_difference": 0.19, "mean_absolute_difference_as_percent_of_the_mean_size": 5.0, "mean_absolute_difference_in_changes_between_members_as_percent_of_their_mean_size": 20.6}, "ωB97M-V against r²SCAN+rVV10": {"on_each_member's_sign": {"agree": 2, "disagree": 0}, "on_each_pair's_order": {"agree": 1, "disagree": 0}, "mean_difference": 0.04, "mean_absolute_difference_as_percent_of_the_mean_size": 6.6, "mean_absolute_difference_in_changes_between_members_as_percent_of_their_mean_size": 122.2}, "RPBE against r²SCAN+rVV10": {"on_each_member's_sign": {"agree": 3, "disagree": 0}, "on_each_pair's_order": {"agree": 3, "disagree": 0}, "mean_difference": 0.87, "mean_absolute_difference_as_percent_of_the_mean_size": 22.7, "mean_absolute_difference_in_changes_between_members_as_percent_of_their_mean_size": 15.8}}}]}